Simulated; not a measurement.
{"material": "amorphous Al₅₃B₄₀Si₇ oxide", "family": "silicate glasses and oxynitrides", "design": {"base": "Al", "second": "B", "second_percent": 40, "third": "Si", "third_percent": 7, "fourth": null, "fourth_percent": 0, "nitrogen": 0}, "nominal_atomic_percent": {"Al": 20.91, "B": 15.78, "O": 60.55, "Si": 2.76}, "method": "One cell of this glass, which learned potentials quenched from the melt and DFT then relaxed. One cell's values scatter about the glass's. Springs kept the hot anions from pairing. So fast a quench leaves more disorder than a real glass has, and the composition may really crystallise or unmix. VASP then calculated the cells in r²SCAN+rVV10 at one k-point, without spin. A learned potential proposes how the ions follow a strain or a field, and directions in which it slides are pinned. That can leave one cell's modulus a fifth too high. The moduli are Voigt's averages, an upper bound. Neighbours are counted within 1.32 times the cation's usual distance to its three nearest anions, and their means are over the cations. The mean bond length averages each kind of bond's median. The formation energy is from the elements' crystals and molecules, with no correction. The electrons' responses are plain r²SCAN's. The spectrum is of independent electrons on a finer mesh, with the empty bands raised by HSE06's shift. Tauc's line is fitted where α is 30,000 to 200,000 per cm, and no gap is given where it ends well below the cells' lowest transitions. The index is at 633 nm, from ε∞ in a finite field, with that spectrum's dispersion.", "check_against_measurements": {"summary": "Against measurements on dense films and bulk glasses of oxides and oxynitrides, this method's mean error, and its root-mean-square error in a change, were: density 1% low and 5% (45 cases); Young's modulus 18% low and 21% (29 cases); index 1% high and 3% (34 cases); dielectric constant κ 3% low and 37% (76 cases); Tauc gap 13% low and 23% (31 cases, and 1 with no value). Over amorphous materials of all sorts, they were 1% high and 2% for 50 bond lengths, and 1% high and 13% for 53 coordination numbers. No formation energy or thermal conductivity was compared.", "properties": {"density": {"bar": "met", "least_change_taken_as_resolved": "12%"}, "Young's modulus": {"bar": "missed, with an error in a change of 21% (23% among films), against a bar of 11% and 64% for predicting no change", "least_change_taken_as_resolved": "26%"}, "refractive index": {"bar": "missed, with an error in a change of 4.1% among films, against a bar of 3.5% and 19% for predicting no change", "least_change_taken_as_resolved": "7%"}, "dielectric constant κ": {"bar": "missed, with an error in a change of 37% (45% among films), against a bar of 15% and 90% for predicting no change", "least_change_taken_as_resolved": "57%"}, "Tauc gap": {"bar": "missed, with an error in a change of 23%, against a bar of 9% and 39% for predicting no change", "least_change_taken_as_resolved": "26%"}, "mean bond length": {"bar": "missed, with an error in a change of 2.7% among films, against a bar of 2% and 22% for predicting no change", "least_change_taken_as_resolved": "4%"}, "mean coordination number": {"bar": "missed, with an error in a change of 13% (15% among films), against a bar of 10% and 69% for predicting no change", "least_change_taken_as_resolved": "17%"}}}, "atoms_in_the_cell": {"Al": 20, "B": 16, "O": 60, "Si": 3}, "density_g_per_cm3": 2.478, "youngs_modulus_gpa": 93.164, "mean_coordination": 3.872, "mean_bond_length_angstrom": 1.651, "formation_energy_ev_per_atom": -2.882, "static_dielectric_constant": 5.465, "refractive_index": 1.557, "tauc_gap_ev": 6.491, "bulk_modulus_gpa": 66.108, "shear_modulus_gpa": 36.82, "electronic_dielectric_constant": 2.395, "hse06_gap_between_levels_at_gamma_ev": 5.425, "failures": [], "structure_from_the_learned_potential": {"cubic_cell_side_angstrom": 10.576, "positions_angstrom": {"Al": [[4.12, 8.208, 6.708], [8.207, 9.165, 2.859], [4.951, 6.973, 9.653], [1.771, 9.88, 7.399], [5.638, 7.659, 4.135], [5.901, 9.817, 0.152], [7.591, 7.481, 10.352], [7.407, 1.168, 2.302], [10.406, 1.334, 8.761], [7.236, 5.37, 5.435], [0.689, 9.102, 2.762], [6.572, 9.933, 5.746], [1.224, 3.2, 0.882], [7.395, 6.038, 2.901], [5.94, 3.441, 3.663], [7.279, 1.803, 9.869], [9.766, 7.216, 5.011], [8.704, 3.459, 1.757], [10.075, 1.306, 3.079], [5.326, 0.066, 3.238]], "B": [[9.769, 8.114, 0.644], [8.375, 8.595, 7.289], [3.411, 8.837, 2.537], [2.584, 5.725, 10.447], [2.006, 1.264, 9.65], [9.878, 3.06, 6.513], [4.433, 1.518, 9.66], [8.374, 9.883, 9.188], [8.691, 3.555, 8.457], [4.06, 0.665, 6.26], [3.271, 10.194, 0.315], [8.45, 3.102, 4.581], [10.453, 0.67, 5.87], [7.054, 5.387, 8.377], [1.793, 7.051, 8.526], [9.081, 5.841, 0.576]], "O": [[6.958, 10.105, 4.047], [1.873, 4.742, 0.456], [5.626, 2.087, 9.482], [2.267, 8.468, 3.083], [8.513, 8.662, 0.891], [4.515, 7.922, 8.325], [8.503, 2.445, 3.382], [7.088, 7.784, 3.075], [8.559, 5.986, 4.394], [5.643, 8.4, 5.738], [8.175, 8.525, 8.767], [9.517, 4.608, 0.679], [9.779, 8.497, 3.679], [7.136, 4.304, 2.528], [3.31, 6.975, 5.773], [7.756, 2.221, 0.899], [3.617, 9.22, 1.186], [5.987, 1.786, 3.148], [1.942, 6.821, 9.852], [5.364, 0.596, 5.907], [3.224, 2.005, 9.436], [6.888, 5.55, 7.075], [9.616, 3.383, 5.229], [3.633, 0.465, 3.28], [0.858, 2.171, 9.989], [2.118, 0.179, 0.062], [7.886, 6.24, 1.152], [3.964, 5.801, 10.44], [10.319, 1.801, 6.892], [7.249, 10.552, 9.707], [1.022, 0.331, 2.855], [6.291, 10.448, 1.686], [4.625, 8.768, 3.233], [4.397, 3.559, 4.4], [6.636, 6.288, 9.305], [8.888, 0.181, 2.362], [0.728, 6.491, 5.249], [7.673, 4.278, 8.943], [1.484, 0.666, 8.431], [8.961, 7.663, 6.554], [1.748, 5.973, 7.674], [2.503, 2.296, 1.681], [3.426, 10.012, 6.655], [8.759, 2.27, 8.939], [6.0, 5.906, 4.25], [9.61, 6.907, 10.4], [3.381, 1.854, 6.268], [7.881, 9.786, 6.846], [9.81, 0.88, 4.76], [0.557, 10.172, 6.215], [1.727, 8.311, 8.01], [2.35, 4.394, 5.788], [7.242, 3.584, 5.042], [10.397, 2.718, 1.973], [9.57, 10.419, 9.103], [5.95, 8.117, 0.081], [9.543, 3.969, 7.484], [1.975, 2.332, 4.227], [0.315, 8.511, 1.163], [4.442, 0.125, 10.174]], "Si": [[3.081, 3.089, 5.181], [2.032, 5.994, 6.065], [2.36, 1.372, 2.959]]}}, "structure_relaxed_by_dft": {"cubic_cell_side_angstrom": 10.558, "positions_angstrom": {"Al": [[4.147, 8.131, 6.688], [8.205, 9.162, 2.848], [4.939, 6.973, 9.678], [1.751, 9.824, 7.384], [5.635, 7.617, 4.099], [5.845, 9.796, 0.276], [7.58, 7.468, 10.347], [7.371, 1.179, 2.327], [10.38, 1.311, 8.745], [7.232, 5.384, 5.439], [0.694, 9.101, 2.744], [6.582, 9.849, 5.697], [1.196, 3.204, 0.854], [7.435, 6.04, 2.891], [5.937, 3.516, 3.677], [7.261, 1.78, 9.859], [9.753, 7.241, 5.021], [8.683, 3.457, 1.725], [10.042, 1.31, 3.046], [5.314, 0.16, 3.443]], "B": [[9.781, 8.105, 0.617], [8.323, 8.629, 7.314], [3.435, 8.889, 2.572], [2.579, 5.734, 10.488], [2.009, 1.258, 9.609], [9.887, 3.057, 6.506], [4.441, 1.508, 9.591], [8.346, 9.86, 9.265], [8.688, 3.546, 8.451], [3.97, 0.555, 6.074], [3.284, 10.188, 0.309], [8.461, 3.109, 4.569], [10.435, 0.655, 5.846], [7.036, 5.388, 8.37], [1.771, 7.033, 8.551], [9.112, 5.817, 0.526]], "O": [[7.062, 10.075, 4.052], [1.839, 4.755, 0.485], [5.635, 2.076, 9.374], [2.273, 8.504, 3.075], [8.52, 8.652, 0.87], [4.476, 7.88, 8.325], [8.503, 2.447, 3.374], [7.076, 7.771, 3.041], [8.553, 6.012, 4.41], [5.69, 8.299, 5.739], [8.142, 8.513, 8.785], [9.489, 4.558, 0.579], [9.777, 8.487, 3.662], [7.17, 4.315, 2.525], [3.301, 6.913, 5.783], [7.694, 2.227, 0.906], [3.676, 9.231, 1.195], [6.001, 1.844, 3.219], [1.953, 6.837, 9.877], [5.209, 0.399, 5.474], [3.227, 1.994, 9.372], [6.864, 5.574, 7.07], [9.627, 3.388, 5.223], [3.602, 0.473, 3.222], [0.855, 2.169, 9.949], [2.124, 0.173, 0.051], [7.94, 6.238, 1.157], [3.963, 5.815, 10.503], [10.292, 1.777, 6.881], [7.225, 10.516, 9.802], [1.004, 0.345, 2.813], [6.219, 10.463, 1.789], [4.621, 8.789, 3.307], [4.382, 3.583, 4.415], [6.616, 6.276, 9.316], [8.862, 0.195, 2.316], [0.707, 6.472, 5.297], [7.665, 4.279, 8.917], [1.48, 0.639, 8.4], [8.915, 7.735, 6.529], [1.759, 5.935, 7.712], [2.487, 2.305, 1.625], [3.413, 9.923, 6.62], [8.734, 2.252, 8.921], [6.0, 5.863, 4.217], [9.633, 6.895, 10.349], [3.369, 1.77, 6.17], [7.784, 9.829, 6.913], [9.804, 0.881, 4.731], [0.551, 10.13, 6.189], [1.642, 8.276, 8.015], [2.308, 4.343, 5.821], [7.255, 3.605, 5.046], [10.373, 2.725, 1.95], [9.54, 10.395, 9.133], [5.944, 8.101, 0.115], [9.561, 3.96, 7.491], [1.957, 2.354, 4.172], [0.338, 8.509, 1.148], [4.453, 0.134, 10.146]], "Si": [[3.056, 3.078, 5.148], [2.013, 5.951, 6.095], [2.336, 1.384, 2.904]]}}, "run_times": ["melt and quench on the learned potential PET-MAD-S 1.6, 6 runs (99 to 101 atoms): 3,081 to 4,462 s each on 4 vCPUs (AMD EPYC, Intel Xeon).", "r²SCAN+rVV10 relaxation in VASP, 6 runs (99 to 101 atoms): 193 to 344 s each on 16 vCPUs (AMD EPYC, Intel Xeon).", "r²SCAN response to a field in VASP, 4 runs (99 to 101 atoms): 423 to 827 s each on 16 vCPUs (AMD EPYC, Intel Xeon).", "r²SCAN+rVV10 force constants in VASP, 4 runs (99 to 101 atoms): 474 to 764 s each on 16 vCPUs (AMD EPYC, Intel Xeon).", "r²SCAN+rVV10 elastic constants in VASP, 5 runs (99 to 101 atoms): 482 to 695 s each on 16 vCPUs (AMD EPYC, Intel Xeon).", "HSE06 levels in VASP, 4 runs (99 to 101 atoms): 77 to 103 s each on 16 vCPUs (AMD EPYC, Intel Xeon).", "r²SCAN optical spectrum in VASP, 4 runs (99 to 101 atoms): 311 to 497 s each on 16 vCPUs (AMD EPYC, Intel Xeon).", "r²SCAN+rVV10 elastic constants in VASP, with no result: 634 s on 16 vCPUs (AMD EPYC)."]}